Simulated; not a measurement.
{"formula": "GdRhPO", "space_group": "P4/nmm", "property": "magnetic ground state among collinear orders", "method": {"name": "r²SCAN", "program": "dft", "known_error": "On compounds whose moments are Gd's in our tests, it told rightly whether a magnet has a net moment or is an antiferromagnet in 74 of 88, and gave a net moment to 14 of the 68 antiferromagnets. Its competing phases and elements may have used any of our builds. Put on one zero, their energies agreed within 0.13 meV per atom in nine of ten, but about one magnetic run in fifty ended in another state."}, "notes": ["The moments are spins alone, and a site's is that within a sphere whose radius is about 0.4 of its atom's shortest bond.", "r²SCAN can choose the wrong magnetic order in a metal."], "caution": "Some of these results are doubtful; see the notes after them.", "values": {"magnetic_order": "antiferromagnetic", "kind_of_order_is_decided_in_this_method": false, "net_moment_μB_per_formula_unit": 0.0, "site_moments_μB": {"Gd": [6.85, -6.85], "Rh": [0.24, -0.24]}, "list_of_orders": [{"order": "the ground state's order (spins opposed in all of the Gd–Gd pairs at 3.59 Å, none at 3.96 Å and none at 6.51 Å)", "energy_meV_per_magnetic_atom": -5.1}, {"order": "spins opposed in half of the Gd–Gd pairs at 3.59 Å, all at 3.96 Å and half at 6.51 Å", "energy_meV_per_magnetic_atom": -4.2}, {"order": "spins opposed in all of the Gd–Gd pairs at 3.59 Å, none at 3.96 Å and all at 6.51 Å", "energy_meV_per_magnetic_atom": -3.6}, {"order": "parallel spins", "energy_meV_per_magnetic_atom": 0}]}, "structure": {"origin_choice": 2, "cell": {"a": 3.962, "c": 8.121}, "sites": [["Gd", "2c", 0.25, 0.25, 0.3619], ["Rh", "2a", 0.75, 0.25, 0], ["P", "2c", 0.25, 0.25, 0.8471], ["O", "2b", 0.75, 0.25, 0.5]], "relaxed_in": "r²SCAN", "starting_structure": "a calculated one from the Open Quantum Materials Database"}, "ground_state": {"method": "r²SCAN", "program": "dft", "energy_above_hull_meV_per_atom": 0}, "notes_on_the_results": {"notes": ["By their coarse meshes of k-points, the list's energies can be several meV off.", "The magnetic order is undecided, since the lowest states are too close to rank with confidence. One of them has a net moment of 0.3 μB per formula unit, and the values are for another. Spins are opposed in all of the Gd–Gd pairs at 3.59 Å and in none at 3.96 Å. The spins form (001) layers 2.2 to 5.9 Å apart, two up and two down.", "This is the lowest state found from six collinear starts. The list's distances and energies, per Gd, are from rougher runs with fewer k-points, on the structure relaxed from parallel spins. With the full k-points, and relaxed only where that promised a gain, this state lies 5.2 meV per Gd below parallel spins. Relaxing this order promised next to no gain, so its structure is the one to which the parallel start relaxed. The list leaves out further states, from +1.5 up."]}}